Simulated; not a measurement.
{"formula": "CuAgIn4", "space_group": "I4/mcm", "property": "relaxed structure and formation energy", "method": {"name": "r²SCAN", "program": "dft", "known_error": "On alloys and other crystals with few anions or none in our tests, it missed measured formation enthalpies by 0.05 eV per atom and volumes by 1.5% on average. Its competing phases and elements may have used any of our builds. Put on one zero, their energies agreed within 0.13 meV per atom in nine of ten, but about one magnetic run in fifty ended in another state."}, "notes": ["A learned potential took the relaxation's first steps, and DFT finished it. No distortion of lower symmetry was looked for, except any that an order of spins or orbitals brings, so the crystal may be unstable against one.", "The hull is built from a list of measured and predicted phases of these elements, in the same method. Most of those were relaxed by a learned potential and then loosely by DFT, which in a few left the potential's cell as it was.", "In our tests the cohesive energies of 22 transition metals missed by 0.4 eV per atom on average, and a compound carries its elements' errors in proportion.", "The states at the Fermi level are averaged over about 0.1 eV.", "The formation energy is relative to fcc Cu, fcc Ag and tetragonal In.", "Our list of phases has no other structure of this formula, so none was compared."], "structure": {"cell": {"a": 6.734, "c": 11.208}, "sites": [["Cu", "4a", 0, 0, 0.25], ["Ag", "4c", 0, 0, 0], ["In", "16l", 0.1593, 0.6593, 0.1367]], "relaxed_in": "r²SCAN", "before_relaxation": {"source": "a calculated one from the Alexandria database", "space_group": "I4/mcm", "cell": {"a": 6.796, "c": 11.521}, "sites": [["Cu", "4a", 0, 0, 0.25], ["Ag", "4c", 0, 0, 0], ["In", "16l", 0.1595, 0.6595, 0.1369]]}}, "values": {"formation_energy_eV_per_atom": -0.032, "energy_above_hull_meV_per_atom": 40, "cohesive_energy_eV_per_atom": 2.76, "band_gap_eV": 0.0, "states_at_fermi_level_per_eV_per_atom": 0.33, "unenhanced_sommerfeld_coefficient_mJ_per_K2_per_mol_of_atoms": 0.78, "density_g_per_cm3": 8.24, "volume_Å3_per_atom": 21.18, "magnetic_order": "none", "dimensions_of_bonding": 3, "is_polar": false, "nearest_neighbours_Å": {"Cu–Ag": 2.8, "Cu–In": 2.83}, "neighbours": {"Cu": "2 Ag at 2.80 Å and 8 In at 2.83 Å", "Ag": "2 Cu at 2.80 Å and 8 In at 2.96 Å", "In": "2 Cu at 2.83 Å, 2 Ag at 2.96 Å and 9 In at 3.03 to 3.58 Å"}, "lowest_mixture_of_other_formulas": [{"formula": "AgIn2", "space_group": "Fm-3m", "share_of_atoms": 0.5, "formation_energy_eV_per_atom": -0.066, "structure_is_by_analogy": true}, {"formula": "CuIn2", "space_group": "Fm-3m", "share_of_atoms": 0.5, "formation_energy_eV_per_atom": -0.078, "structure_is_by_analogy": true}], "energy_above_that_mixture_meV_per_atom": 40}, "notes_on_the_results": {"notes": ["The AgIn₂ in the mixture lies 19 meV per atom below a measured form, which is in space group I4/mcm (COD 1509415).", "The relaxed crystal is itself among the listed phases, one from Alexandria.", "No lower state came from starting with parallel spins."]}, "run_times": {"relaxation_and_ground_state": ["The learned potential PET-MAD, first guess at the structure, which DFT may not use (12 atoms): 13 s on 4 vCPUs (AMD EPYC).", "r²SCAN single point, 5 runs (12 atoms): from 13 s (128 k-points, light settings) to 29 s (432 k-points) on 4 vCPUs (AMD EPYC), summing to 97 s.", "r²SCAN relaxation, 2 runs (12 atoms, 4 steps): 8 s (144 k-points) and 11 s (432 k-points) on 16 vCPUs (AMD EPYC).", "r²SCAN single point with band energies (12 atoms, 200 k-points, bands at 90 k-points): 17 s on 16 vCPUs (Intel Xeon).", "Together these used 17 vCPU-minutes."]}}